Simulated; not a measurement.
{"material": "amorphous Ho₀.₆Sc₀.₄O₁.₅ on 4H-SiC", "family": "amorphous insulators on GaN and silicon carbide", "design": {"channel": "4H-SiC", "host": "Ho", "guest": "Sc", "share": 0.4, "nitrogen": 0}, "what": "one periodic stack of amorphous Ho₀.₆Sc₀.₄O₁.₅ and 4H-SiC(0001), with two interfaces", "formula": "Ho23Sc15C120H24O69Si120", "method": "Quenched from the melt with the learned potential PET-MAD, and partly relaxed in r²SCAN (our DFT code) with the channel's inner planes held. The barriers use this stack's line-up, HSE06 edges for the channel, and dielectric-dependent PBE0 edges for the vibrating glass. The channel is two mirrored halves, whose backs are capped with hydrogen and face each other across a gap.", "check_against_measurements": {"summary": "Barriers for holes were compared with 18 photoemission values from three groups, mostly of simple oxides on GaN. A change of insulator within one group's values was 0.63 eV off, against 1.03 eV for predicting no change, but among the metal oxides alone it was hardly better than predicting no change. Barriers for electrons failed the same check (1.6 eV off, no better than no change), and oxynitrides, the interface's own dipole and the other properties are unchecked.", "properties": {"barrier for holes": {"bar": "missed, with an error in a change of 0.63 eV, where 0.5 was allowed and predicting no change gives 1.03", "least_change_taken_as_resolved": "0.65 eV"}}, "failed": {"barrier for electrons": "an error in a change of 1.63 eV, against a bar of 0.50 and 1.60 for predicting no change"}}, "known_limit": "Against 12 measured cases on GaN and SiC, ten of this method's conduction edges were within about 0.8 eV, as often high as low. MgO's was about 3 eV too low, and that of an oxide of Al and Ti 1.5 eV too high. So a change in the barrier for electrons between insulators was no better than predicting none. Where our DFT code holds a lanthanide's 4f shell in the core, it uses pslibrary's PAW files with an added f projector. That projector was set by agreement with VASP, so a repeat in VASP isn't wholly independent.", "caveats": ["The learned potential treated Ho as Y. DFT has Ho with its 4f shell in the core, so the edges leave out any 4f levels.", "By our own rule, a cell is partly crystallised if its cations' strongest Bragg peak is over half a perfect crystal's. Glassy ones have 0.15 to 0.4 of it, and some lie between.", "The hybrid's gaps of these glasses can miss those of real films by about 2 eV either way. Silica's is 9.9 eV against a measured 8.9 (Afanas'ev and Stesmans, 2000), and MgO's barriers on GaN are 2.3 eV for holes and 0.1 for electrons, against a measured 1.2 and 2.8 (Supardan and colleagues, 2019)."], "quench_ps": 13.8, "partly_crystallised": false, "strongest_bragg_peak_of_the_cations": 0.388, "barriers_ev": {"electrons": 0.22, "holes": 2.483}, "r2scan_gap_at_one_k_point_ev": 2.541, "largest_force_left_ev_angstrom": 0.148, "structure_from_learned_potential": {"lattice_angstrom": [[9.228, 5.328, 0.0], [-9.228, 5.328, 0.0], [0.0, 0.0, 44.635]], "sites_fractional": [["Si", 0.9923, 0.4941, 0.6144], ["Si", 0.1589, 0.8288, 0.6157], ["Si", 0.0014, 0.0057, 0.6136], ["Si", 0.164, 0.3376, 0.6139], ["Si", 0.3336, 0.6725, 0.6143], ["Si", 0.3327, 0.1745, 0.6143], ["Si", 0.4943, 0.5063, 0.6143], ["Si", 0.669, 0.8353, 0.614], ["Si", 0.4972, 0.0045, 0.6151], ["Si", 0.663, 0.336, 0.6139], ["Si", 0.8311, 0.6643, 0.6149], ["Si", 0.834, 0.1639, 0.6137], ["C", 0.1622, 0.6651, 0.6011], ["C", 0.3278, 0.0008, 0.6016], ["C", 0.1667, 0.1718, 0.5998], ["C", 0.3297, 0.5041, 0.5996], ["C", 0.5011, 0.8383, 0.6005], ["C", 0.4983, 0.3387, 0.6001], ["C", 0.6656, 0.6669, 0.6005], ["C", 0.8336, 0.9997, 0.5991], ["C", 0.6658, 0.1688, 0.6008], ["C", 0.8304, 0.4999, 0.5998], ["C", 0.997, 0.834, 0.6008], ["C", 0.9973, 0.3327, 0.5995], ["Si", 0.1657, 0.6663, 0.5581], ["Si", 0.332, 0.9998, 0.5583], ["Si", 0.1668, 0.1676, 0.5576], ["Si", 0.3326, 0.5007, 0.5576], ["Si", 0.5003, 0.8344, 0.558], ["Si", 0.4997, 0.3344, 0.5577], ["Si", 0.6666, 0.6665, 0.5579], ["Si", 0.8333, 0.9998, 0.5573], ["Si", 0.6665, 0.1669, 0.558], ["Si", 0.8328, 0.5, 0.5576], ["Si", 0.9995, 0.8333, 0.5581], ["Si", 0.9996, 0.3333, 0.5575], ["C", 0.1667, 0.5, 0.5436], ["C", 0.3333, 0.8333, 0.5436], ["C", 0.1667, 1.0, 0.5436], ["C", 0.3333, 0.3333, 0.5436], ["C", 0.5, 0.6667, 0.5436], ["C", 0.5, 0.1667, 0.5436], ["C", 0.6667, 0.5, 0.5436], ["C", 0.8333, 0.8333, 0.5436], ["C", 0.6667, 1.0, 0.5436], ["C", 0.8333, 0.3333, 0.5436], ["C", 0.0, 0.6667, 0.5436], ["C", 0.0, 0.1667, 0.5436], ["Si", 0.1667, 0.5, 0.5011], ["Si", 0.3333, 0.8333, 0.5011], ["Si", 0.1667, 1.0, 0.5011], ["Si", 0.3333, 0.3333, 0.5011], ["Si", 0.5, 0.6667, 0.5011], ["Si", 0.5, 0.1667, 0.5011], ["Si", 0.6667, 0.5, 0.5011], ["Si", 0.8333, 0.8333, 0.5011], ["Si", 0.6667, 1.0, 0.5011], ["Si", 0.8333, 0.3333, 0.5011], ["Si", 0.0, 0.6667, 0.5011], ["Si", 0.0, 0.1667, 0.5011], ["C", 0.1667, 0.6667, 0.487], ["C", 0.3333, 0.0, 0.487], ["C", 0.1667, 0.1667, 0.487], ["C", 0.3333, 0.5, 0.487], ["C", 0.5, 0.8333, 0.487], ["C", 0.5, 0.3333, 0.487], ["C", 0.6667, 0.6667, 0.487], ["C", 0.8333, 0.0, 0.487], ["C", 0.6667, 0.1667, 0.487], ["C", 0.8333, 0.5, 0.487], ["C", 0.0, 0.8333, 0.487], ["C", 0.0, 0.3333, 0.487], ["Si", 0.1667, 0.6667, 0.4447], ["Si", 0.3333, 0.0, 0.4447], ["Si", 0.1667, 0.1667, 0.4447], ["Si", 0.3333, 0.5, 0.4447], ["Si", 0.5, 0.8333, 0.4447], ["Si", 0.5, 0.3333, 0.4447], ["Si", 0.6667, 0.6667, 0.4447], ["Si", 0.8333, 0.0, 0.4447], ["Si", 0.6667, 0.1667, 0.4447], ["Si", 0.8333, 0.5, 0.4447], ["Si", 0.0, 0.8333, 0.4447], ["Si", 0.0, 0.3333, 0.4447], ["C", 1.0, 0.5, 0.4307], ["C", 0.1667, 0.8333, 0.4307], ["C", 0.0, 0.0, 0.4307], ["C", 0.1667, 0.3333, 0.4307], ["C", 0.3333, 0.6667, 0.4307], ["C", 0.3333, 0.1667, 0.4307], ["C", 0.5, 0.5, 0.4307], ["C", 0.6667, 0.8333, 0.4307], ["C", 0.5, 1.0, 0.4307], ["C", 0.6667, 0.3333, 0.4307], ["C", 0.8333, 0.6667, 0.4307], ["C", 0.8333, 0.1667, 0.4307], ["Si", 1.0, 0.5, 0.3883], ["Si", 0.1667, 0.8333, 0.3883], ["Si", 0.0, 0.0, 0.3883], ["Si", 0.1667, 0.3333, 0.3883], ["Si", 0.3333, 0.6667, 0.3883], ["Si", 0.3333, 0.1667, 0.3883], ["Si", 0.5, 0.5, 0.3883], ["Si", 0.6667, 0.8333, 0.3883], ["Si", 0.5, 1.0, 0.3883], ["Si", 0.6667, 0.3333, 0.3883], ["Si", 0.8333, 0.6667, 0.3883], ["Si", 0.8333, 0.1667, 0.3883], ["C", 0.1667, 0.6667, 0.3742], ["C", 0.3333, 0.0, 0.3742], ["C", 0.1667, 0.1667, 0.3742], ["C", 0.3333, 0.5, 0.3742], ["C", 0.5, 0.8333, 0.3742], ["C", 0.5, 0.3333, 0.3742], ["C", 0.6667, 0.6667, 0.3742], ["C", 0.8333, 0.0, 0.3742], ["C", 0.6667, 0.1667, 0.3742], ["C", 0.8333, 0.5, 0.3742], ["C", 0.0, 0.8333, 0.3742], ["C", 0.0, 0.3333, 0.3742], ["H", 0.1667, 0.6667, 0.3502], ["H", 0.3333, 0.0, 0.3502], ["H", 0.1667, 0.1667, 0.3502], ["H", 0.3333, 0.5, 0.3502], ["H", 0.5, 0.8333, 0.3502], ["H", 0.5, 0.3333, 0.3502], ["H", 0.6667, 0.6667, 0.3502], ["H", 0.8333, 0.0, 0.3502], ["H", 0.6667, 0.1667, 0.3502], ["H", 0.8333, 0.5, 0.3502], ["H", 0.0, 0.8333, 0.3502], ["H", 0.0, 0.3333, 0.3502], ["Si", 0.0036, 0.5005, 0.9999], ["Si", 0.1672, 0.8373, 0.9992], ["Si", 0.9968, 0.9987, 0.9998], ["Si", 0.1689, 0.3335, 0.999], ["Si", 0.3355, 0.6712, 0.9981], ["Si", 0.3366, 0.1689, 0.0014], ["Si", 0.5088, 0.5031, 0.9996], ["Si", 0.6691, 0.8391, 0.9992], ["Si", 0.5025, 0.0021, 0.9983], ["Si", 0.6724, 0.3371, 0.0003], ["Si", 0.8388, 0.6699, 0.0019], ["Si", 0.8345, 0.1674, 0.9983], ["C", 0.1687, 0.6694, 0.013], ["C", 0.3362, 0.0009, 0.0138], ["C", 0.1667, 0.1669, 0.0136], ["C", 0.3368, 0.5026, 0.0122], ["C", 0.5007, 0.8356, 0.0132], ["C", 0.5049, 0.3358, 0.0144], ["C", 0.6709, 0.6716, 0.0139], ["C", 0.8341, 0.0033, 0.0141], ["C", 0.6685, 0.1678, 0.013], ["C", 0.8376, 0.5017, 0.0146], ["C", 0.0031, 0.8368, 0.0147], ["C", 0.002, 0.333, 0.0132], ["Si", 0.1672, 0.6673, 0.0559], ["Si", 0.334, 0.9997, 0.0562], ["Si", 0.1662, 0.1667, 0.0562], ["Si", 0.3338, 0.5006, 0.0556], ["Si", 0.4998, 0.8337, 0.0559], ["Si", 0.501, 0.3339, 0.0566], ["Si", 0.6671, 0.6678, 0.0563], ["Si", 0.8334, 0.0008, 0.0562], ["Si", 0.6668, 0.1664, 0.0559], ["Si", 0.8341, 0.5, 0.0567], ["Si", 0.0008, 0.8342, 0.0567], ["Si", 0.0002, 0.3328, 0.056], ["C", 0.1667, 0.5, 0.0704], ["C", 0.3333, 0.8333, 0.0704], ["C", 0.1667, 1.0, 0.0704], ["C", 0.3333, 0.3333, 0.0704], ["C", 0.5, 0.6667, 0.0704], ["C", 0.5, 0.1667, 0.0704], ["C", 0.6667, 0.5, 0.0704], ["C", 0.8333, 0.8333, 0.0704], ["C", 0.6667, 1.0, 0.0704], ["C", 0.8333, 0.3333, 0.0704], ["C", 0.0, 0.6667, 0.0704], ["C", 0.0, 0.1667, 0.0704], ["Si", 0.1667, 0.5, 0.1128], ["Si", 0.3333, 0.8333, 0.1128], ["Si", 0.1667, 1.0, 0.1128], ["Si", 0.3333, 0.3333, 0.1128], ["Si", 0.5, 0.6667, 0.1128], ["Si", 0.5, 0.1667, 0.1128], ["Si", 0.6667, 0.5, 0.1128], ["Si", 0.8333, 0.8333, 0.1128], ["Si", 0.6667, 1.0, 0.1128], ["Si", 0.8333, 0.3333, 0.1128], ["Si", 0.0, 0.6667, 0.1128], ["Si", 0.0, 0.1667, 0.1128], ["C", 0.1667, 0.6667, 0.1269], ["C", 0.3333, 0.0, 0.1269], ["C", 0.1667, 0.1667, 0.1269], ["C", 0.3333, 0.5, 0.1269], ["C", 0.5, 0.8333, 0.1269], ["C", 0.5, 0.3333, 0.1269], ["C", 0.6667, 0.6667, 0.1269], ["C", 0.8333, 0.0, 0.1269], ["C", 0.6667, 0.1667, 0.1269], ["C", 0.8333, 0.5, 0.1269], ["C", 0.0, 0.8333, 0.1269], ["C", 0.0, 0.3333, 0.1269], ["Si", 0.1667, 0.6667, 0.1692], ["Si", 0.3333, 0.0, 0.1692], ["Si", 0.1667, 0.1667, 0.1692], ["Si", 0.3333, 0.5, 0.1692], ["Si", 0.5, 0.8333, 0.1692], ["Si", 0.5, 0.3333, 0.1692], ["Si", 0.6667, 0.6667, 0.1692], ["Si", 0.8333, 0.0, 0.1692], ["Si", 0.6667, 0.1667, 0.1692], ["Si", 0.8333, 0.5, 0.1692], ["Si", 0.0, 0.8333, 0.1692], ["Si", 0.0, 0.3333, 0.1692], ["C", 1.0, 0.5, 0.1832], ["C", 0.1667, 0.8333, 0.1832], ["C", 0.0, 0.0, 0.1832], ["C", 0.1667, 0.3333, 0.1832], ["C", 0.3333, 0.6667, 0.1832], ["C", 0.3333, 0.1667, 0.1832], ["C", 0.5, 0.5, 0.1832], ["C", 0.6667, 0.8333, 0.1832], ["C", 0.5, 1.0, 0.1832], ["C", 0.6667, 0.3333, 0.1832], ["C", 0.8333, 0.6667, 0.1832], ["C", 0.8333, 0.1667, 0.1832], ["Si", 1.0, 0.5, 0.2256], ["Si", 0.1667, 0.8333, 0.2256], ["Si", 0.0, 0.0, 0.2256], ["Si", 0.1667, 0.3333, 0.2256], ["Si", 0.3333, 0.6667, 0.2256], ["Si", 0.3333, 0.1667, 0.2256], ["Si", 0.5, 0.5, 0.2256], ["Si", 0.6667, 0.8333, 0.2256], ["Si", 0.5, 1.0, 0.2256], ["Si", 0.6667, 0.3333, 0.2256], ["Si", 0.8333, 0.6667, 0.2256], ["Si", 0.8333, 0.1667, 0.2256], ["C", 0.1667, 0.6667, 0.2398], ["C", 0.3333, 0.0, 0.2398], ["C", 0.1667, 0.1667, 0.2398], ["C", 0.3333, 0.5, 0.2398], ["C", 0.5, 0.8333, 0.2398], ["C", 0.5, 0.3333, 0.2398], ["C", 0.6667, 0.6667, 0.2398], ["C", 0.8333, 0.0, 0.2398], ["C", 0.6667, 0.1667, 0.2398], ["C", 0.8333, 0.5, 0.2398], ["C", 0.0, 0.8333, 0.2398], ["C", 0.0, 0.3333, 0.2398], ["H", 0.1667, 0.6667, 0.2637], ["H", 0.3333, 0.0, 0.2637], ["H", 0.1667, 0.1667, 0.2637], ["H", 0.3333, 0.5, 0.2637], ["H", 0.5, 0.8333, 0.2637], ["H", 0.5, 0.3333, 0.2637], ["H", 0.6667, 0.6667, 0.2637], ["H", 0.8333, 0.0, 0.2637], ["H", 0.6667, 0.1667, 0.2637], ["H", 0.8333, 0.5, 0.2637], ["H", 0.0, 0.8333, 0.2637], ["H", 0.0, 0.3333, 0.2637], ["O", 0.8466, 0.4401, 0.7114], ["Sc", 0.9922, 0.6208, 0.6823], ["Ho", 0.569, 0.5025, 0.8133], ["Ho", 0.7726, 0.2595, 0.6792], ["O", 0.4622, 0.197, 0.7122], ["Ho", 0.4453, 0.8466, 0.8042], ["O", 0.5235, 0.5036, 0.9633], ["O", 0.6064, 0.1348, 0.9034], ["O", 0.9557, 0.2294, 0.7153], ["O", 0.5479, 0.9177, 0.8467], ["O", 0.5847, 0.5085, 0.7277], ["O", 0.8274, 0.6796, 0.7752], ["O", 0.6465, 0.0755, 0.7093], ["O", 0.9684, 0.4752, 0.6508], ["Sc", 0.8833, 0.1696, 0.8547], ["O", 0.8318, 0.1672, 0.9611], ["O", 0.8434, 0.155, 0.6499], ["O", 0.2834, 0.0742, 0.7608], ["Sc", 0.0935, 0.1901, 0.6846], ["Ho", 0.0095, 0.8791, 0.8569], ["O", 0.1977, 0.4991, 0.7602], ["O", 0.8502, 0.6705, 0.9653], ["O", 0.4477, 0.0614, 0.8124], ["O", 0.2286, 0.657, 0.8197], ["Ho", 0.1601, 0.0655, 0.9315], ["O", 0.9255, 0.722, 0.713], ["Ho", 0.8626, 0.8409, 0.6801], ["Ho", 0.3804, 0.2986, 0.7468], ["O", 0.5438, 0.3589, 0.8504], ["O", 0.7565, 0.6734, 0.8407], ["O", 0.3272, 0.0277, 0.9136], ["O", 0.3396, 0.1711, 0.9652], ["Ho", 0.2855, 0.0081, 0.6803], ["O", 0.5045, 0.0016, 0.9606], ["O", 0.9991, 0.4925, 0.9631], ["O", 0.8759, 0.9625, 0.7642], ["Ho", 0.0514, 0.8946, 0.7485], ["Ho", 0.3096, 0.3205, 0.8649], ["O", 0.0004, 0.6604, 0.8509], ["O", 0.2034, 0.4547, 0.9], ["O", 0.339, 0.1922, 0.6512], ["Sc", 0.4913, 0.051, 0.7385], ["O", 0.0593, 0.8999, 0.8049], ["Ho", 0.6195, 0.7723, 0.8593], ["Ho", 0.1555, 0.5956, 0.8713], ["O", 0.1702, 0.3347, 0.9615], ["O", 0.4278, 0.6644, 0.7099], ["Ho", 0.5153, 0.3834, 0.6812], ["Sc", 0.2806, 0.7084, 0.7357], ["Ho", 0.0246, 0.6562, 0.7999], ["Sc", 0.8265, 0.8451, 0.8011], ["Sc", 0.6898, 0.0274, 0.9277], ["O", 0.1428, 0.8132, 0.6531], ["Sc", 0.2755, 0.0908, 0.8064], ["Ho", 0.5952, 0.7139, 0.7444], ["Ho", 0.7934, 0.786, 0.932], ["O", 0.675, 0.8542, 0.9629], ["Sc", 0.8476, 0.5171, 0.9393], ["O", 0.3511, 0.8914, 0.7098], ["Ho", 0.5356, 0.8674, 0.6816], ["O", 0.3269, 0.3144, 0.7974], ["O", 0.3089, 0.7925, 0.8918], ["O", 0.4749, 0.8441, 0.7563], ["O", 0.6808, 0.1215, 0.7683], ["O", 0.6807, 0.8363, 0.6505], ["O", 0.9831, 0.9849, 0.9634], ["O", 0.9853, 0.8989, 0.9036], ["O", 0.4776, 0.5144, 0.6509], ["O", 0.1506, 0.7565, 0.7605], ["O", 0.2876, 0.3411, 0.7032], ["Ho", 0.5066, 0.2432, 0.9305], ["O", 0.8961, 0.4486, 0.7732], ["O", 0.8766, 0.1463, 0.8993], ["O", 0.851, 0.9647, 0.8408], ["O", 0.4139, 0.5422, 0.8424], ["O", 0.655, 0.3375, 0.651], ["O", 0.2378, 0.0811, 0.8527], ["O", 0.6458, 0.8337, 0.9052], ["O", 0.5967, 0.7319, 0.7964], ["O", 0.9397, 0.4744, 0.9017], ["O", 0.789, 0.2857, 0.838], ["Sc", 0.2896, 0.5201, 0.68], ["O", 0.3446, 0.2999, 0.9113], ["Ho", 0.0025, 0.3338, 0.9283], ["Sc", 0.7925, 0.0616, 0.7387], ["O", 0.6002, 0.365, 0.7771], ["O", 0.3446, 0.6838, 0.651], ["O", 0.0919, 0.3098, 0.843], ["O", 0.1616, 0.3443, 0.6509], ["Ho", 0.2244, 0.4516, 0.8068], ["Ho", 0.4358, 0.0223, 0.8696], ["Ho", 0.7783, 0.4814, 0.8675], ["O", 0.1356, 0.5653, 0.704], ["O", 0.4904, 0.01, 0.6519], ["O", 0.6862, 0.3479, 0.9632], ["O", 0.3343, 0.6778, 0.9607], ["Ho", 0.3596, 0.5028, 0.936], ["O", 0.0109, 0.0202, 0.6504], ["Sc", 0.3216, 0.8546, 0.9357], ["O", 0.725, 0.8767, 0.7121], ["Sc", 0.7686, 0.5135, 0.7463], ["Sc", 0.0079, 0.4214, 0.7375], ["Sc", 0.6738, 0.246, 0.7997], ["O", 0.169, 0.8469, 0.9623], ["O", 0.8378, 0.6593, 0.652], ["O", 0.0962, 0.0198, 0.7047], ["O", 0.7246, 0.5502, 0.9096]]}, "structure_after_r2scan": {"lattice_angstrom": [[9.228, 5.328, 0.0], [-9.228, 5.328, 0.0], [0.0, 0.0, 44.635]], "sites_fractional": [["Si", 0.9924, 0.4919, 0.6141], ["Si", 0.159, 0.8268, 0.6159], ["Si", 0.0008, 0.0039, 0.6138], ["Si", 0.1636, 0.3347, 0.6141], ["Si", 0.3341, 0.6703, 0.6144], ["Si", 0.332, 0.1715, 0.6148], ["Si", 0.4946, 0.5037, 0.6144], ["Si", 0.6709, 0.8333, 0.6141], ["Si", 0.4987, 0.0024, 0.6153], ["Si", 0.6632, 0.3341, 0.6138], ["Si", 0.8313, 0.6622, 0.6149], ["Si", 0.833, 0.1626, 0.6137], ["C", 0.1628, 0.6637, 0.6013], ["C", 0.3286, 0.9989, 0.6022], ["C", 0.1668, 0.1695, 0.6001], ["C", 0.3297, 0.5019, 0.5999], ["C", 0.5021, 0.8364, 0.6009], ["C", 0.4977, 0.3361, 0.6005], ["C", 0.6656, 0.6647, 0.6005], ["C", 0.8336, 0.9987, 0.5992], ["C", 0.6653, 0.1672, 0.6006], ["C", 0.8305, 0.4983, 0.5997], ["C", 0.9973, 0.8327, 0.6011], ["C", 0.9975, 0.3307, 0.5996], ["Si", 0.1658, 0.6659, 0.5582], ["Si", 0.332, 0.9995, 0.5585], ["Si", 0.1668, 0.1673, 0.5577], ["Si", 0.3325, 0.5002, 0.5577], ["Si", 0.5007, 0.8342, 0.5581], ["Si", 0.4995, 0.334, 0.5578], ["Si", 0.6666, 0.666, 0.5579], ["Si", 0.8334, 0.9996, 0.5574], ["Si", 0.6664, 0.1666, 0.558], ["Si", 0.8327, 0.4997, 0.5576], ["Si", 0.9994, 0.833, 0.5581], ["Si", 0.9997, 0.3329, 0.5575], ["C", 0.1667, 0.5, 0.5436], ["C", 0.3333, 0.8333, 0.5436], ["C", 0.1667, 1.0, 0.5436], ["C", 0.3333, 0.3333, 0.5436], ["C", 0.5, 0.6667, 0.5436], ["C", 0.5, 0.1667, 0.5436], ["C", 0.6667, 0.5, 0.5436], ["C", 0.8333, 0.8333, 0.5436], ["C", 0.6667, 1.0, 0.5436], ["C", 0.8333, 0.3333, 0.5436], ["C", 0.0, 0.6667, 0.5436], ["C", 0.0, 0.1667, 0.5436], ["Si", 0.1667, 0.5, 0.5011], ["Si", 0.3333, 0.8333, 0.5011], ["Si", 0.1667, 1.0, 0.5011], ["Si", 0.3333, 0.3333, 0.5011], ["Si", 0.5, 0.6667, 0.5011], ["Si", 0.5, 0.1667, 0.5011], ["Si", 0.6667, 0.5, 0.5011], ["Si", 0.8333, 0.8333, 0.5011], ["Si", 0.6667, 1.0, 0.5011], ["Si", 0.8333, 0.3333, 0.5011], ["Si", 0.0, 0.6667, 0.5011], ["Si", 0.0, 0.1667, 0.5011], ["C", 0.1667, 0.6667, 0.487], ["C", 0.3333, 0.0, 0.487], ["C", 0.1667, 0.1667, 0.487], ["C", 0.3333, 0.5, 0.487], ["C", 0.5, 0.8333, 0.487], ["C", 0.5, 0.3333, 0.487], ["C", 0.6667, 0.6667, 0.487], ["C", 0.8333, 0.0, 0.487], ["C", 0.6667, 0.1667, 0.487], ["C", 0.8333, 0.5, 0.487], ["C", 0.0, 0.8333, 0.487], ["C", 0.0, 0.3333, 0.487], ["Si", 0.1667, 0.6667, 0.4447], ["Si", 0.3333, 0.0, 0.4447], ["Si", 0.1667, 0.1667, 0.4447], ["Si", 0.3333, 0.5, 0.4447], ["Si", 0.5, 0.8333, 0.4447], ["Si", 0.5, 0.3333, 0.4447], ["Si", 0.6667, 0.6667, 0.4447], ["Si", 0.8333, 0.0, 0.4447], ["Si", 0.6667, 0.1667, 0.4447], ["Si", 0.8333, 0.5, 0.4447], ["Si", 0.0, 0.8333, 0.4447], ["Si", 0.0, 0.3333, 0.4447], ["C", 1.0, 0.5, 0.4307], ["C", 0.1667, 0.8333, 0.4307], ["C", 0.0, 0.0, 0.4307], ["C", 0.1667, 0.3333, 0.4307], ["C", 0.3333, 0.6667, 0.4307], ["C", 0.3333, 0.1667, 0.4307], ["C", 0.5, 0.5, 0.4307], ["C", 0.6667, 0.8333, 0.4307], ["C", 0.5, 1.0, 0.4307], ["C", 0.6667, 0.3333, 0.4307], ["C", 0.8333, 0.6667, 0.4307], ["C", 0.8333, 0.1667, 0.4307], ["Si", 1.0, 0.5, 0.3883], ["Si", 0.1667, 0.8333, 0.3883], ["Si", 0.0, 0.0, 0.3883], ["Si", 0.1667, 0.3333, 0.3883], ["Si", 0.3333, 0.6667, 0.3883], ["Si", 0.3333, 0.1667, 0.3883], ["Si", 0.5, 0.5, 0.3883], ["Si", 0.6667, 0.8333, 0.3883], ["Si", 0.5, 1.0, 0.3883], ["Si", 0.6667, 0.3333, 0.3883], ["Si", 0.8333, 0.6667, 0.3883], ["Si", 0.8333, 0.1667, 0.3883], ["C", 0.1667, 0.6667, 0.3742], ["C", 0.3333, 0.0, 0.3742], ["C", 0.1667, 0.1667, 0.3742], ["C", 0.3333, 0.5, 0.3742], ["C", 0.5, 0.8333, 0.3742], ["C", 0.5, 0.3333, 0.3742], ["C", 0.6667, 0.6667, 0.3742], ["C", 0.8333, 0.0, 0.3742], ["C", 0.6667, 0.1667, 0.3742], ["C", 0.8333, 0.5, 0.3742], ["C", 0.0, 0.8333, 0.3742], ["C", 0.0, 0.3333, 0.3742], ["H", 0.1667, 0.6667, 0.3502], ["H", 0.3333, 0.0, 0.3502], ["H", 0.1667, 0.1667, 0.3502], ["H", 0.3333, 0.5, 0.3502], ["H", 0.5, 0.8333, 0.3502], ["H", 0.5, 0.3333, 0.3502], ["H", 0.6667, 0.6667, 0.3502], ["H", 0.8333, 0.0, 0.3502], ["H", 0.6667, 0.1667, 0.3502], ["H", 0.8333, 0.5, 0.3502], ["H", 0.0, 0.8333, 0.3502], ["H", 0.0, 0.3333, 0.3502], ["Si", 0.0024, 0.4986, 0.9996], ["Si", 0.1667, 0.8349, 0.9994], ["Si", 0.9968, 0.9967, 0.9997], ["Si", 0.1683, 0.3316, 0.9992], ["Si", 0.3349, 0.6672, 0.9982], ["Si", 0.3357, 0.1662, 0.0012], ["Si", 0.5083, 0.5021, 0.9996], ["Si", 0.6694, 0.8375, 0.9991], ["Si", 0.501, 0.9997, 0.9984], ["Si", 0.67, 0.3345, 0.9999], ["Si", 0.8377, 0.6675, 0.0018], ["Si", 0.8339, 0.1655, 0.9983], ["C", 0.1682, 0.6671, 0.0128], ["C", 0.3354, 0.9989, 0.0139], ["C", 0.1665, 0.1651, 0.0134], ["C", 0.3362, 0.5003, 0.0125], ["C", 0.5004, 0.8334, 0.0129], ["C", 0.5035, 0.3338, 0.0141], ["C", 0.6707, 0.6704, 0.0139], ["C", 0.8343, 0.0019, 0.0139], ["C", 0.6677, 0.1661, 0.0127], ["C", 0.836, 0.499, 0.0143], ["C", 0.0024, 0.8345, 0.0146], ["C", 0.0014, 0.3318, 0.0131], ["Si", 0.167, 0.6668, 0.0558], ["Si", 0.3338, 0.9993, 0.0562], ["Si", 0.1661, 0.1663, 0.0561], ["Si", 0.3338, 0.5002, 0.0557], ["Si", 0.4998, 0.8333, 0.0557], ["Si", 0.5009, 0.3335, 0.0563], ["Si", 0.6672, 0.6677, 0.0562], ["Si", 0.8335, 0.0005, 0.0561], ["Si", 0.6665, 0.1661, 0.0558], ["Si", 0.8337, 0.4994, 0.0565], ["Si", 0.0007, 0.8338, 0.0566], ["Si", 1.0, 0.3326, 0.0559], ["C", 0.1667, 0.5, 0.0704], ["C", 0.3333, 0.8333, 0.0704], ["C", 0.1667, 1.0, 0.0704], ["C", 0.3333, 0.3333, 0.0704], ["C", 0.5, 0.6667, 0.0704], ["C", 0.5, 0.1667, 0.0704], ["C", 0.6667, 0.5, 0.0704], ["C", 0.8333, 0.8333, 0.0704], ["C", 0.6667, 1.0, 0.0704], ["C", 0.8333, 0.3333, 0.0704], ["C", 0.0, 0.6667, 0.0704], ["C", 0.0, 0.1667, 0.0704], ["Si", 0.1667, 0.5, 0.1128], ["Si", 0.3333, 0.8333, 0.1128], ["Si", 0.1667, 1.0, 0.1128], ["Si", 0.3333, 0.3333, 0.1128], ["Si", 0.5, 0.6667, 0.1128], ["Si", 0.5, 0.1667, 0.1128], ["Si", 0.6667, 0.5, 0.1128], ["Si", 0.8333, 0.8333, 0.1128], ["Si", 0.6667, 1.0, 0.1128], ["Si", 0.8333, 0.3333, 0.1128], ["Si", 0.0, 0.6667, 0.1128], ["Si", 0.0, 0.1667, 0.1128], ["C", 0.1667, 0.6667, 0.1269], ["C", 0.3333, 0.0, 0.1269], ["C", 0.1667, 0.1667, 0.1269], ["C", 0.3333, 0.5, 0.1269], ["C", 0.5, 0.8333, 0.1269], ["C", 0.5, 0.3333, 0.1269], ["C", 0.6667, 0.6667, 0.1269], ["C", 0.8333, 0.0, 0.1269], ["C", 0.6667, 0.1667, 0.1269], ["C", 0.8333, 0.5, 0.1269], ["C", 0.0, 0.8333, 0.1269], ["C", 0.0, 0.3333, 0.1269], ["Si", 0.1667, 0.6667, 0.1692], ["Si", 0.3333, 0.0, 0.1692], ["Si", 0.1667, 0.1667, 0.1692], ["Si", 0.3333, 0.5, 0.1692], ["Si", 0.5, 0.8333, 0.1692], ["Si", 0.5, 0.3333, 0.1692], ["Si", 0.6667, 0.6667, 0.1692], ["Si", 0.8333, 0.0, 0.1692], ["Si", 0.6667, 0.1667, 0.1692], ["Si", 0.8333, 0.5, 0.1692], ["Si", 0.0, 0.8333, 0.1692], ["Si", 0.0, 0.3333, 0.1692], ["C", 1.0, 0.5, 0.1832], ["C", 0.1667, 0.8333, 0.1832], ["C", 0.0, 0.0, 0.1832], ["C", 0.1667, 0.3333, 0.1832], ["C", 0.3333, 0.6667, 0.1832], ["C", 0.3333, 0.1667, 0.1832], ["C", 0.5, 0.5, 0.1832], ["C", 0.6667, 0.8333, 0.1832], ["C", 0.5, 1.0, 0.1832], ["C", 0.6667, 0.3333, 0.1832], ["C", 0.8333, 0.6667, 0.1832], ["C", 0.8333, 0.1667, 0.1832], ["Si", 1.0, 0.5, 0.2256], ["Si", 0.1667, 0.8333, 0.2256], ["Si", 0.0, 0.0, 0.2256], ["Si", 0.1667, 0.3333, 0.2256], ["Si", 0.3333, 0.6667, 0.2256], ["Si", 0.3333, 0.1667, 0.2256], ["Si", 0.5, 0.5, 0.2256], ["Si", 0.6667, 0.8333, 0.2256], ["Si", 0.5, 1.0, 0.2256], ["Si", 0.6667, 0.3333, 0.2256], ["Si", 0.8333, 0.6667, 0.2256], ["Si", 0.8333, 0.1667, 0.2256], ["C", 0.1667, 0.6667, 0.2398], ["C", 0.3333, 0.0, 0.2398], ["C", 0.1667, 0.1667, 0.2398], ["C", 0.3333, 0.5, 0.2398], ["C", 0.5, 0.8333, 0.2398], ["C", 0.5, 0.3333, 0.2398], ["C", 0.6667, 0.6667, 0.2398], ["C", 0.8333, 0.0, 0.2398], ["C", 0.6667, 0.1667, 0.2398], ["C", 0.8333, 0.5, 0.2398], ["C", 0.0, 0.8333, 0.2398], ["C", 0.0, 0.3333, 0.2398], ["H", 0.1667, 0.6667, 0.2637], ["H", 0.3333, 0.0, 0.2637], ["H", 0.1667, 0.1667, 0.2637], ["H", 0.3333, 0.5, 0.2637], ["H", 0.5, 0.8333, 0.2637], ["H", 0.5, 0.3333, 0.2637], ["H", 0.6667, 0.6667, 0.2637], ["H", 0.8333, 0.0, 0.2637], ["H", 0.6667, 0.1667, 0.2637], ["H", 0.8333, 0.5, 0.2637], ["H", 0.0, 0.8333, 0.2637], ["H", 0.0, 0.3333, 0.2637], ["O", 0.8575, 0.4305, 0.7111], ["Sc", 0.9992, 0.6137, 0.6815], ["Ho", 0.5673, 0.4858, 0.8135], ["Ho", 0.7606, 0.2485, 0.6792], ["O", 0.4795, 0.1913, 0.7115], ["Ho", 0.4348, 0.8125, 0.8064], ["O", 0.5234, 0.506, 0.9634], ["O", 0.5998, 0.1098, 0.9026], ["O", 0.972, 0.2184, 0.7158], ["O", 0.5514, 0.8948, 0.8467], ["O", 0.5957, 0.5028, 0.7271], ["O", 0.85, 0.6751, 0.7746], ["O", 0.6539, 0.063, 0.7093], ["O", 0.9688, 0.4705, 0.6505], ["Sc", 0.887, 0.1582, 0.855], ["O", 0.8315, 0.1651, 0.961], ["O", 0.8359, 0.1524, 0.6498], ["O", 0.3018, 0.0634, 0.7609], ["Sc", 0.1103, 0.1826, 0.6846], ["Ho", 0.0126, 0.8736, 0.8573], ["O", 0.2082, 0.4934, 0.7601], ["O", 0.8483, 0.6652, 0.9652], ["O", 0.3885, 0.9821, 0.8183], ["O", 0.2194, 0.6291, 0.8207], ["Ho", 0.1613, 0.054, 0.9315], ["O", 0.9272, 0.7103, 0.7134], ["Ho", 0.8704, 0.8356, 0.6799], ["Ho", 0.3996, 0.2887, 0.7475], ["O", 0.5455, 0.3565, 0.8523], ["O", 0.7614, 0.6589, 0.8391], ["O", 0.3205, 0.0067, 0.9129], ["O", 0.3381, 0.1628, 0.9649], ["Ho", 0.2997, 0.0019, 0.68], ["O", 0.4993, 0.9983, 0.9605], ["O", 0.9964, 0.4894, 0.9626], ["O", 0.8898, 0.9533, 0.7637], ["Ho", 0.0605, 0.885, 0.7484], ["Ho", 0.3132, 0.3098, 0.866], ["O", 0.0074, 0.6589, 0.8516], ["O", 0.1994, 0.4372, 0.8995], ["O", 0.3362, 0.1859, 0.6521], ["Sc", 0.5, 0.0395, 0.7394], ["O", 0.0636, 0.8889, 0.8049], ["Ho", 0.6309, 0.7599, 0.86], ["Ho", 0.1493, 0.5768, 0.8713], ["O", 0.1697, 0.333, 0.9616], ["O", 0.4342, 0.6588, 0.7094], ["Ho", 0.5153, 0.3767, 0.6812], ["Sc", 0.2875, 0.701, 0.736], ["Ho", 0.0352, 0.6547, 0.8006], ["Sc", 0.8306, 0.8299, 0.8004], ["Sc", 0.6934, 0.0181, 0.9278], ["O", 0.1456, 0.8111, 0.6535], ["Sc", 0.2718, 0.0688, 0.8075], ["Ho", 0.595, 0.7024, 0.7436], ["Ho", 0.7992, 0.7853, 0.9325], ["O", 0.677, 0.8528, 0.9626], ["Sc", 0.8432, 0.5115, 0.9392], ["O", 0.3596, 0.8835, 0.7101], ["Ho", 0.5423, 0.8604, 0.6811], ["O", 0.3386, 0.3085, 0.7954], ["O", 0.305, 0.7696, 0.8923], ["O", 0.4797, 0.8354, 0.7579], ["O", 0.6992, 0.1192, 0.7671], ["O", 0.6866, 0.8325, 0.6507], ["O", 0.9849, 0.982, 0.9631], ["O", 0.9867, 0.8952, 0.9033], ["O", 0.4782, 0.5087, 0.6512], ["O", 0.1542, 0.7449, 0.7602], ["O", 0.3014, 0.3349, 0.7036], ["Ho", 0.5004, 0.2132, 0.9306], ["O", 0.9129, 0.4429, 0.7729], ["O", 0.88, 0.1408, 0.8995], ["O", 0.8522, 0.9477, 0.841], ["O", 0.4144, 0.5302, 0.8406], ["O", 0.654, 0.3337, 0.651], ["O", 0.2293, 0.0778, 0.8529], ["O", 0.6524, 0.8284, 0.9047], ["O", 0.6038, 0.7107, 0.7942], ["O", 0.936, 0.4632, 0.9015], ["O", 0.8099, 0.2893, 0.8365], ["Sc", 0.2973, 0.5145, 0.6791], ["O", 0.3483, 0.2874, 0.912], ["Ho", 0.0009, 0.3277, 0.9289], ["Sc", 0.8047, 0.0512, 0.7377], ["O", 0.6171, 0.3604, 0.7767], ["O", 0.3472, 0.6805, 0.6513], ["O", 0.0949, 0.2903, 0.8425], ["O", 0.1632, 0.3387, 0.6513], ["Ho", 0.2255, 0.4317, 0.807], ["Ho", 0.4274, 0.9872, 0.8699], ["Ho", 0.7829, 0.483, 0.8674], ["O", 0.1439, 0.559, 0.7034], ["O", 0.4953, 0.0069, 0.6525], ["O", 0.6794, 0.3418, 0.9623], ["O", 0.3331, 0.6686, 0.9607], ["Ho", 0.3558, 0.4892, 0.936], ["O", 0.0096, 0.0164, 0.6507], ["Sc", 0.3177, 0.8382, 0.9366], ["O", 0.7293, 0.8643, 0.7119], ["Sc", 0.7858, 0.5197, 0.7437], ["Sc", 0.022, 0.4118, 0.7357], ["Sc", 0.7409, 0.2797, 0.794], ["O", 0.1691, 0.8431, 0.9623], ["O", 0.8389, 0.6558, 0.6521], ["O", 0.108, 0.0075, 0.7044], ["O", 0.7416, 0.5673, 0.908]]}, "definitions": "The barrier for holes is the channel's valence edge less the insulator's, and that for electrons is the insulator's conduction edge less the channel's. By our own rule, the glass's valence edge passes over one filled level for every 20 anions, which in oxides usually puts it 0.2 to 0.7 eV under the highest, and with nitrogen can put it further. Its conduction edge passes over up to as many empty levels that are spread over fewer than ten atoms.", "run_times": ["r²SCAN and HSE06 on the channel's crystal in our DFT code (8 atoms): 8 s on 16 vCPUs (Intel Xeon).", "melt, quench and vibrations of the glass with PET-MAD, 6 runs (100 atoms): 1,710 to 2,036 s each on 4 vCPUs (AMD EPYC).", "r²SCAN relaxation of the glass in our DFT code, 6 runs (100 atoms): 147 to 915 s each on 16 vCPUs (AMD EPYC, Intel Xeon).", "levels of the glass in our DFT code, once with HSE06 and twice with dielectric-dependent PBE0, 6 runs (100 atoms): 235 to 449 s each on 16 vCPUs (AMD EPYC, Intel Xeon).", "melt and quench of the insulator on the channel with PET-MAD, 10 runs (275 atoms): 634 to 1,998 s each on 16 vCPUs (AMD EPYC, Intel Xeon).", "r²SCAN relaxation of the stack in our DFT code, 10 runs (371 atoms): 213 to 858 s each on 16 vCPUs (AMD EPYC, Intel Xeon)."]}